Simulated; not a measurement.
{"formula": "RbNa2MnS4", "space_group": "I-42m", "property": "magnetic ground state among collinear orders", "method": {"name": "r²SCAN+rVV10", "program": "dft", "known_error": "On insulators without a U in our tests, it told rightly whether a magnet has a net moment or is an antiferromagnet in 124 of 135, missed measured ordered moments by 0.4 μB on average, and gave an order to 9 of 22 that really have none. Its competing phases and elements may have used any of our builds. Put on one zero, their energies agreed within 0.13 meV per atom in nine of ten, but about one magnetic run in fifty ended in another state."}, "notes": ["The moments are spins alone, and a site's is that within a sphere whose radius is about 0.4 of its atom's shortest bond.", "Without a U, the gap in r²SCAN+rVV10 of a compound with moments on an open d shell can be several times too narrow."], "caution": "Some of these results are doubtful; see the notes after them.", "values": {"magnetic_order": "antiferromagnetic", "kind_of_order_is_decided_in_this_method": true, "net_moment_μB_per_formula_unit": 0.0, "site_moments_μB": {"Mn": [1.88, -1.88]}, "list_of_orders": [{"order": "the ground state's order (spins opposed in all of the Mn–Mn pairs at 6.47 Å and none at 7.04 Å)", "energy_meV_per_magnetic_atom": -8.0}, {"order": "spins opposed in half of the Mn–Mn pairs at 6.47 Å and all at 7.04 Å", "energy_meV_per_magnetic_atom": -5.2}, {"order": "spins opposed in half of the Mn–Mn pairs at 6.47 Å and half at 7.04 Å", "energy_meV_per_magnetic_atom": -4.6}, {"order": "parallel spins", "energy_meV_per_magnetic_atom": 0}]}, "structure": {"cell": {"a": 7.04, "c": 8.277}, "sites": [["Rb", "2a", 0, 0, 0], ["Na", "4d", 0, 0.5, 0.25], ["Mn", "2b", 0, 0, 0.5], ["S", "8i", 0.175, 0.175, 0.3566]], "relaxed_in": "r²SCAN+rVV10", "starting_structure": "a calculated one from the Alexandria database"}, "ground_state": {"method": "r²SCAN+rVV10", "program": "dft", "energy_above_hull_meV_per_atom": 122}, "notes_on_the_results": {"notes": ["By their coarse meshes of k-points, the list's energies can be several meV off.", "Spins are opposed in all of the Mn–Mn pairs at 6.47 Å and in none at 7.04 Å. The spins form alternating (001) layers, 4.1 Å apart. With its spins parallel, the net moment is 2.00 μB per formula unit, which counts the spin outside the spheres too.", "This is the lowest state found from five collinear starts. The list's distances and energies, per Mn, are from rougher runs with fewer k-points, on the structure relaxed from parallel spins. With the full k-points, and relaxed only where that promised a gain, this state lies 8.0 meV per Mn below parallel spins. Relaxing this order promised next to no gain, so its structure is the one to which the parallel start relaxed. The list leaves out the state without moments, which lies at +1060."]}}